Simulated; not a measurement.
{"step": "Al(CH3)Cl2* → AlCl2* + CH3*", "face": "Cu(111)", "about": "Part of a network of reactions for the thermal atomic layer deposition of Cu on itself. The slab was cut from the crystal at rev-vdW-DF2's lattice (a = 3.608 Å), and is 6.2 Å thick, with its lowest 50% of atoms held. In rev-vdW-DF2's tests of this slab with Cl, CO and an adatom, a finer k-mesh than the energies' moved an energy of adsorption by up to 0.02 eV (1.4%), a wider cell (where the site was the same) by 0.03 eV (2.2%), and more held layers by 0.04 eV (3.0%), where the percentages are of those energies' mean size.", "method": "Plane-wave PAW DFT in our DFT code. rev-vdW-DF2 made the structures and vibrations, from starts that learned potentials proposed, and r²SCAN+rVV10, optB88-vdW and RPBE are single points on those structures. optB88-vdW is close kin to rev-vdW-DF2, so their agreement shows little, and RPBE has no dispersion, so it binds large fragments too weakly. A star marks what is adsorbed. Each fragment is alone in its cell on a clean face, where a film that grows is crowded and rough. Energies are electronic, with no zero-point energy unless they say so. The slab is Cu64, with its lowest 32 atoms held, in a cell of 0.90 nm² by 25 Å, with a dipole correction. Its k-mesh is 2×2 shifted for structures and 4×4 shifted for energies, which are extrapolated from a Gaussian smearing of 0.2 eV. Each energy had a search for lower electronic states. rev-vdW-DF2's also tested for a magnet, and the other methods have spin only where it found one. Wavenumbers are with the slab held still, so by the reduced mass the stretch of a bond to one of its atoms is too low, by up to about half where that atom is much the lighter. Reactants and products are each at their lowest found, and apart, from runs that aren't among those timed here. Free molecules and solids were relaxed in rev-vdW-DF2 too, in cells and meshes of their own, and each method has one cutoff for them and the slab. Atoms count as bonded within 1.22 times the sum of their covalent radii plus 0.1 Å, and hollows of different stacking aren't told apart.", "search": "The learned potential PET-MAD began 18 scans and 40 guesses with the bonds half made, and refined the lowest, which it also tried at 24 other places. Another learned potential climbed from 32 copies of the lowest tops. DFT tried 3 of the lowest paths, and a lower one may exist. Moves between sites and conformers are taken to be faster than the step. One calculator jumped between all these structures, which is the likely cause of any warning on its trajectory's energy.", "known_errors": ["Against 15 barriers of small molecules on Ru, Rh, Ir and NiAl, derived from measurements (three are those of functionals that match molecular beams, one of them RPBE), the mean absolute error was 0.41 eV (46% of the mean size) in rev-vdW-DF2, 0.50 (55%) in r²SCAN+rVV10, 0.35 (39%) in optB88-vdW and 0.16 (18%) in RPBE. On average rev-vdW-DF2 put the 7 from the gas 0.56 eV (77%) too low, the 5 splittings on the surface 0.29 eV (31%) too low and the 3 recombinations 0.28 eV (22%) too high. In rev-vdW-DF2, 29 differences between them of over 0.2 eV (0.87 on average) were 58% off, and 86% had the right sign. So rev-vdW-DF2 missed our pass mark (0.2 eV and 25%, with differences under 50% off and 85% right in sign). RPBE met it. Trends between faces are barely tested. No measured case had a halogen, a precursor or a large ligand, or was on Mo or a silicide.", "In all 26 whole reactions that were checked against tabulated enthalpies (of metal halides, carbonyls and RuO₄), all four methods put the way from the gaseous precursor to the film too far uphill, by a mean 1.6 to 1.9 eV a molecule (47% to 57% of the mean size). Their spread doesn't show this error, and how it's shared among the steps is unknown.", "A random 162 steps were searched again on PET-MAD alone, about three times as hard and from another seed. In rev-vdW-DF2 its top was over 0.1 eV lower (about 14% of a typical barrier) in 24, and that much higher in 11. Only 10 of the lower ones were converged saddles that lead to the products, and those were at most 0.5 eV lower.", "As a test of the program alone, VASP made r²SCAN+rVV10 single points on the same structures for 1099 steps of smaller fragments without spin. Its barriers differed from our DFT code's by a mean 0.004 eV (0.6% of their mean size), and by at most 0.03."], "outcome": "The top is a saddle that was converged on DFT's forces, with a negative curvature along its mode. DFT relaxations from its two sides gave the structures before and after it. Those could stop at 0.05 eV/Å, so either may be a shelf and no true minimum.", "top_above_the_reactants_eV": {"rev-vdW-DF2": 0.72, "r²SCAN+rVV10": 0.7, "optB88-vdW": 0.78, "RPBE": 0.76, "range": "0.08 eV, 11% of their mean size (0.08 eV without RPBE)"}, "top_above_the_free_molecule_eV": {"rev-vdW-DF2": -0.48, "r²SCAN+rVV10": -0.89, "optB88-vdW": -0.47, "RPBE": 0.61, "range": "1.50 eV, 245% of their mean size (0.42 eV without RPBE)", "signs": "differ, but only by RPBE's"}, "reaction_energy_eV": {"rev-vdW-DF2": 0.52, "r²SCAN+rVV10": 0.46, "optB88-vdW": 0.6, "RPBE": 0.53, "range": "0.14 eV, 27% of their mean size (0.14 eV without RPBE)", "signs": "agree"}, "rates": {"about": "By transition-state theory, at kT/h over the highest in free energy of the top and the two sides, with no tunnelling, diffusion or count of equivalent paths. Where two fragments meet, a constant is per site, and is to be multiplied by both coverages. The adsorbate's atoms vibrate harmonically on a rigid slab, with imaginary modes and those under 50 cm⁻¹ raised to that, which understates the entropy of what is loosely bound.", "°C": [200, 300, 400], "forward": {"rev-vdW-DF2_zero_point_change_to_the_top_eV": -0.03, "rev-vdW-DF2_prefactor_over_the_top_at_300_°C_per_s": "2.7e+12", "log10_rate_constant_per_s": {"rev-vdW-DF2": [5.0, 6.3, 7.2], "r²SCAN+rVV10": [5.3, 6.5, 7.4], "optB88-vdW": [4.5, 5.9, 6.9], "RPBE": [4.6, 6.0, 7.0], "range": [0.8, 0.6, 0.5], "range_without_RPBE": [0.8, 0.6, 0.5]}}, "backward": {"rev-vdW-DF2_zero_point_change_to_the_top_eV": 0.01, "rev-vdW-DF2_prefactor_over_the_top_at_300_°C_per_s": "2.7e+12", "log10_rate_constant_per_s": {"rev-vdW-DF2": [10.2, 10.6, 10.9], "r²SCAN+rVV10": [9.8, 10.3, 10.6], "optB88-vdW": [10.5, 10.8, 11.1], "RPBE": [9.9, 10.3, 10.6], "range": [0.7, 0.5, 0.5], "range_without_RPBE": [0.7, 0.5, 0.5]}}, "from_the_gas": {"about": "Of an ideal gas that is trapped at every collision, and then either leaves or takes this step, on 15 sites a nm².", "collisions_per_site_and_s_at_10_Pa": [7600.0, 6900.0, 6400.0], "log10_chance_per_collision": {"rev-vdW-DF2": [-0.1, -0.5, -0.9], "r²SCAN+rVV10": [0.0, 0.0, 0.0], "optB88-vdW": [-0.2, -0.6, -1.0], "RPBE": [-11.2, -9.9, -9.0], "range": [11.2, 9.9, 9.0], "range_without_RPBE": [0.2, 0.6, 1.0]}}}, "in_rev-vdW-DF2": {"apart": {"Al(CH3)Cl2*": "Al to 3 Cu; Cl to 1 Cu (×2)", "AlCl2*": "Al to 3 Cu; Cl to 1 Cu", "CH3*": "C to 3 Cu"}, "along_the_path": {"before": {"eV_against_the_top_on_the_structures_mesh": -0.73, "parting_Al1–C2_Å": 1.96, "bonded": "Al to 3 Cu; Cl to 1 Cu (×2)"}, "top": {"eV_against_the_top_on_the_structures_mesh": 0.0, "parting_Al1–C2_Å": 2.71, "bonded": "Al to 3 Cu; C to 1 Cu"}, "after": {"eV_against_the_top_on_the_structures_mesh": -0.01, "parting_Al1–C2_Å": 3.0, "bonded": "Al to 3 Cu; C to 2 Cu"}}, "at_the_top": {"bonds_to_the_slab_Å": {"Al1–Cu(s)": [2.38, 2.46, 2.81], "C2–Cu(s)": [2.11]}, "own_bonds_Å": {"C2–H3": 1.1, "C2–H4": 1.1, "C2–H5": 1.12, "Al1–Cl6": 2.12, "Al1–Cl7": 2.19}, "bader_charge_e": 0.16, "bader_charges_e": {"Al1": 2.01, "C2": -0.38, "H3": 0.04, "H4": 0.03, "H5": 0.0, "Cl6": -0.8, "Cl7": -0.75}, "work_function_eV": {"clean": 5.02, "with_it": 5.34}, "d_band_centre_of_the_bonded_atoms_when_clean_eV": -2.44, "largest_move_of_a_slab_atom_Å": 0.2, "wavenumbers_cm-1": "96i 24 43 60 66 88 108 166 210 212 342 411 514 617 624 1196 1354 1405 2729 2936 3013", "structure_Å": "Al1 0.00 0.00 2.05; C2 2.69 -0.27 1.99; H3 2.43 -1.17 2.56; H4 2.47 0.63 2.59; H5 3.81 -0.28 1.98; Cl6 -0.29 -1.39 3.62; Cl7 0.06 2.07 2.76; Cu(s) -1.05 -0.26 -0.07; Cu(s) 1.59 -0.26 0.19; Cu(s) 0.23 1.98 0.07"}}, "notes": ["No barrier was sought between the gas and its adsorbed state."], "run_times": ["a search for a fragment's poses with the learned potential PET-MAD (71 atoms): 393 s on 16 vCPUs (AMD EPYC).", "a search for a step's saddles with the learned potential PET-MAD (71 atoms): 953 s on 16 vCPUs (AMD EPYC).", "rev-vdW-DF2 search for a saddle and its ends in our DFT code, with the learned potential PET-MAD choosing the steps, 2 runs (71 atoms): 509 to 1,548 s each on 16 vCPUs (AMD EPYC, Intel Xeon).", "rev-vdW-DF2 relaxation of a slab in our DFT code (64 atoms): 33 s on 16 vCPUs (AMD EPYC).", "rev-vdW-DF2 single point on a slab in our DFT code, with a search for lower electronic states, 3 runs (64 to 71 atoms): 22 to 479 s each on 16 vCPUs (AMD EPYC).", "r²SCAN+rVV10 single point on a slab in our DFT code, with a search for lower electronic states, 2 runs (64 to 71 atoms): 210 to 333 s each on 16 vCPUs (AMD EPYC).", "optB88-vdW single point on a slab in our DFT code, with a search for lower electronic states, 2 runs (64 to 71 atoms): 73 to 169 s each on 16 vCPUs (AMD EPYC, Intel Xeon).", "RPBE single point on a slab in our DFT code, with a search for lower electronic states, 2 runs (64 to 71 atoms): 50 to 174 s each on 16 vCPUs (AMD EPYC, Intel Xeon).", "searches for saddles and their ends with a learned potential, and not DFT (71 atoms): 16 s on one shared H100.", "rev-vdW-DF2 force constants of an adsorbate by finite differences in our DFT code, 2 runs (71 atoms): 484 to 974 s each on 16 vCPUs (Intel Xeon)."]}